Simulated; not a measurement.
{"step": "CHOH* → COH* + H*", "face": "ScSi(010)", "about": "Part of a network of reactions for the thermal atomic layer deposition of ScSi on itself. The slab was cut from the crystal at rev-vdW-DF2's lattice (a = 3.975, b = 9.870, c = 3.658 Å), and is 7.6 Å thick, with its lowest 50% of atoms held and Sc and Si outermost. In rev-vdW-DF2 it had the lowest surface energy of 26 endings of 9 low-index faces that aren't polar, each in its smallest cell, at chemical potentials midway between those of the film's equilibria with its two neighbouring solids. In rev-vdW-DF2's tests of this slab with Cl, CO and an adatom, a finer k-mesh than the energies' moved an energy of adsorption by up to 0.01 eV (0.6%), a wider cell (where the site was the same) by 0.007 eV (0.3%), and more held layers by 0.02 eV (1.1%), where the percentages are of those energies' mean size. Its low work function can bring the program's warning of density in the vacuum, but 7.5 Å more vacuum moved the energies of HN(CH₃)₂, CH₃ and Br by at most 0.001 eV (0.1% of their binding).", "method": "Plane-wave PAW DFT in our DFT code. rev-vdW-DF2 made the structures and vibrations, from starts that learned potentials proposed, and r²SCAN+rVV10, optB88-vdW and RPBE are single points on those structures. optB88-vdW is close kin to rev-vdW-DF2, so their agreement shows little, and RPBE has no dispersion, so it binds large fragments too weakly. A star marks what is adsorbed. Each fragment is alone in its cell on a clean face, where a film that grows is crowded and rough. Energies are electronic, with no zero-point energy unless they say so. The slab is Sc32Si32, with its lowest 32 atoms held, in a cell of 1.16 nm² by 25 Å, with a dipole correction. Its k-mesh is 2×2 shifted for structures and 3×3 for energies, which are extrapolated from a Gaussian smearing of 0.2 eV. Each energy had a search for lower electronic states. rev-vdW-DF2's also tested for a magnet, and the other methods have spin only where it found one. Wavenumbers are with the slab held still, so by the reduced mass the stretch of a bond to one of its atoms is too low, by up to about half where that atom is much the lighter. Reactants and products are each at their lowest found, and apart, from runs that aren't among those timed here. Atoms count as bonded within 1.22 times the sum of their covalent radii plus 0.1 Å, and hollows of different stacking aren't told apart.", "search": "The learned potential PET-MAD began 18 scans and 40 guesses with the bonds half made, and refined the lowest, which it also tried at 24 other places. Another learned potential climbed from 32 copies of the lowest tops. DFT tried 3 of the lowest paths, and a lower one may exist. Moves between sites and conformers are taken to be faster than the step. One calculator jumped between all these structures, which is the likely cause of any warning on its trajectory's energy.", "known_errors": ["Against 15 barriers of small molecules on Ru, Rh, Ir and NiAl, derived from measurements (three are those of functionals that match molecular beams, one of them RPBE), the mean absolute error was 0.41 eV (46% of the mean size) in rev-vdW-DF2, 0.50 (55%) in r²SCAN+rVV10, 0.35 (39%) in optB88-vdW and 0.16 (18%) in RPBE. On average rev-vdW-DF2 put the 7 from the gas 0.56 eV (77%) too low, the 5 splittings on the surface 0.29 eV (31%) too low and the 3 recombinations 0.28 eV (22%) too high. In rev-vdW-DF2, 29 differences between them of over 0.2 eV (0.87 on average) were 58% off, and 86% had the right sign. So rev-vdW-DF2 missed our pass mark (0.2 eV and 25%, with differences under 50% off and 85% right in sign). RPBE met it. Trends between faces are barely tested. No measured case had a halogen, a precursor or a large ligand, or was on Mo or a silicide.", "A random 162 steps were searched again on PET-MAD alone, about three times as hard and from another seed. In rev-vdW-DF2 its top was over 0.1 eV lower (about 14% of a typical barrier) in 24, and that much higher in 11. Only 10 of the lower ones were converged saddles that lead to the products, and those were at most 0.5 eV lower.", "As a test of the program alone, VASP made r²SCAN+rVV10 single points on the same structures for 1099 steps of smaller fragments without spin. Its barriers differed from our DFT code's by a mean 0.004 eV (0.6% of their mean size), and by at most 0.03."], "outcome": "The top is a saddle that was converged on DFT's forces, with a negative curvature along its mode. DFT relaxations from its two sides gave the structures before and after it. Those could stop at 0.05 eV/Å, so either may be a shelf and no true minimum.", "top_above_the_reactants_eV": {"rev-vdW-DF2": 0.97, "r²SCAN+rVV10": 1.04, "optB88-vdW": 0.96, "RPBE": 1.14, "range": "0.18 eV, 18% of their mean size (0.08 eV without RPBE)"}, "reaction_energy_eV": {"rev-vdW-DF2": 0.1, "r²SCAN+rVV10": 0.08, "optB88-vdW": 0.02, "RPBE": 0.19, "range": "0.17 eV, of values near zero (0.08 eV without RPBE)", "signs": "too near zero to tell"}, "rates": {"about": "By transition-state theory, at kT/h over the highest in free energy of the top and the two sides, with no tunnelling, diffusion or count of equivalent paths. Where two fragments meet, a constant is per site, and is to be multiplied by both coverages. The adsorbate's atoms vibrate harmonically on a rigid slab, with imaginary modes and those under 50 cm⁻¹ raised to that, which understates the entropy of what is loosely bound.", "°C": [200, 300, 400], "forward": {"rev-vdW-DF2_zero_point_change_to_the_top_eV": -0.18, "rev-vdW-DF2_prefactor_over_the_top_at_300_°C_per_s": "1.1e+13", "log10_rate_constant_per_s": {"rev-vdW-DF2": [4.6, 6.1, 7.2], "r²SCAN+rVV10": [3.8, 5.5, 6.7], "optB88-vdW": [4.6, 6.2, 7.3], "RPBE": [2.7, 4.6, 6.0], "range": [1.9, 1.6, 1.3], "range_without_RPBE": [0.8, 0.7, 0.6]}}, "backward": {"rev-vdW-DF2_zero_point_change_to_the_top_eV": -0.02, "rev-vdW-DF2_prefactor_over_the_top_at_300_°C_per_s": "6.7e+12", "log10_rate_constant_per_s": {"rev-vdW-DF2": [3.7, 5.3, 6.4], "r²SCAN+rVV10": [2.7, 4.5, 5.8], "optB88-vdW": [2.9, 4.6, 5.9], "RPBE": [2.8, 4.6, 5.8], "range": [1.0, 0.8, 0.6], "range_without_RPBE": [1.0, 0.8, 0.6]}}}, "in_rev-vdW-DF2": {"apart": {"CHOH*": "C to 2 Sc and 1 Si; O to 1 Sc", "COH*": "C to 2 Sc and 1 Si; O to 2 Sc", "H*": "H to 2 Sc"}, "along_the_path": {"before": {"eV_against_the_top_on_the_structures_mesh": -0.94, "parting_C1–H2_Å": 1.1, "bonded": "C to 2 Sc and 1 Si; O to 1 Sc"}, "top": {"eV_against_the_top_on_the_structures_mesh": 0.0, "parting_C1–H2_Å": 1.63, "bonded": "C to 2 Sc and 1 Si; H to 1 Sc; O to 2 Sc"}, "after": {"eV_against_the_top_on_the_structures_mesh": -0.42, "parting_C1–H2_Å": 2.5, "bonded": "C to 3 Sc and 1 Si; H to 2 Sc; O to 2 Sc"}}, "at_the_top": {"bonds_to_the_slab_Å": {"C1–Si(s)": [1.86], "C1–Sc(s)": [2.39, 2.44], "H2–Sc(s)": [1.97], "O3–Sc(s)": [2.34, 2.49]}, "own_bonds_Å": {"C1–O3": 1.58, "O3–H4": 0.97}, "bader_charge_e": -2.03, "bader_charges_e": {"C1": -1.09, "H2": -0.38, "O3": -1.13, "H4": 0.56}, "work_function_eV": {"clean": 2.93, "with_it": 2.89}, "d_band_centre_of_the_bonded_atoms_when_clean_eV": 1.38, "largest_move_of_a_slab_atom_Å": 0.49, "wavenumbers_cm-1": "937i 143 199 292 332 461 496 577 599 1015 1335 3614", "structure_Å": "C1 0.00 0.00 0.93; H2 1.12 1.12 1.33; O3 0.96 -1.04 1.62; H4 0.87 -0.93 2.59; Si(s) 0.25 -0.19 -0.90; Sc(s) -2.24 -0.15 0.11; Sc(s) 0.10 2.30 0.14; Sc(s) 2.74 -0.12 0.15; Sc(s) 0.48 -2.73 0.07"}}, "run_times": ["a search for a fragment's poses with the learned potential PET-MAD (68 atoms): 228 s on 16 vCPUs (Intel Xeon).", "a search for a step's saddles with the learned potential PET-MAD (68 atoms): 1,529 s on 16 vCPUs (Intel Xeon).", "rev-vdW-DF2 search for a saddle and its ends in our DFT code, with the learned potential PET-MAD choosing the steps (68 atoms): 485 s on 16 vCPUs (AMD EPYC).", "rev-vdW-DF2 relaxation of a slab in our DFT code (64 atoms): 66 s on 16 vCPUs (Intel Xeon).", "rev-vdW-DF2 single point on a slab in our DFT code, with a search for lower electronic states, 3 runs (64 to 68 atoms): 26 to 293 s each on 16 vCPUs (AMD EPYC, Intel Xeon).", "r²SCAN+rVV10 single point on a slab in our DFT code, with a search for lower electronic states, 2 runs (64 to 68 atoms): 99 to 108 s each on 16 vCPUs (AMD EPYC).", "optB88-vdW single point on a slab in our DFT code, with a search for lower electronic states, 2 runs (64 to 68 atoms): 34 to 66 s each on 16 vCPUs (AMD EPYC).", "RPBE single point on a slab in our DFT code, with a search for lower electronic states, 2 runs (64 to 68 atoms): 48 to 74 s each on 16 vCPUs (Intel Xeon).", "searches for saddles and their ends with a learned potential, and not DFT (68 atoms): 20 s on one shared H100.", "rev-vdW-DF2 force constants of an adsorbate by finite differences in our DFT code (68 atoms): 262 s on 16 vCPUs (AMD EPYC)."]}